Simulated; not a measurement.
{"molecule": "MoF2Cl3", "what": "The cross section and rate for the ionisation of trichlorodifluoromolybdenum by electrons, with its polarisability, in the gas", "formula": "Cl3F2Mo", "about": "Each species is calculated as one molecule in vacuum, in its lowest form found. Molecules are chosen to fill series, and some have never been made.", "series": ["The ions of MF2Cl3, in the gas", "The ions of MoCl3X2, in the gas", "The ions of MoFₙCl3, in the gas", "The ions of MoF₅₋ₙClₙ, in the gas", "The ions of MoF2Clₙ, in the gas"], "method": {"structure": "The lowest form found of the neutral, a doublet, from starts that the learned potential OrbMol-v2 proposed. It was relaxed in ωB97X-D3(BJ), in PySCF.", "cross_section": "The binary-encounter-Bethe (BEB) model of Kim and Rudd (Phys. Rev. A 50, 3954), a formula with no fitted constant, on the binding and kinetic energies of Hartree–Fock orbitals from PySCF 2.15.1. Those are in def2-TZVP. The level with the largest share (66%) of the orbital that ωB97X-D3(BJ)'s ion lacks is moved to ωB97M-V's vertical ionisation energy, as is any that lies above that, and the others keep Hartree–Fock's energies, which are often too deep. The rates depend strongly on those levels, so they're rougher than the peak. It's the total over all the ions that a collision gives, but leaves out excitation followed by autoionisation. Orbitals of like energies are listed together. Atoms beyond Ne have that basis uncontracted, and SBKJC core potentials, after Huo and Kim (Chem. Phys. Lett. 319, 576). Ionisation from those cores is left out.", "on_G₀W₀'s_levels": "The same sum, on ωB97X-D3(BJ)'s orbitals in that basis, with their binding energies from PySCF's G₀W₀ (density-fitted, by analytic continuation), and with no level moved. Each estimates a band of the photoelectron spectrum, without spin–orbit coupling, though beyond about 20 eV a real band often breaks up into satellites. Levels that DFT puts deeper than 40 eV only keep DFT's energies, and are marked so. A level's make-up is Löwdin's, in the free atoms' orbitals. Each spin has levels of its own, which only roughly stand for the ion's multiplets.", "dipole_and_polarisability": "ωB97M-V without its VV10 term, in PySCF, with all electrons in x2c-TZVPPall and diffuse functions. The polarisability is the electronic part alone, from the dipole in small static fields."}, "checks_against_measurements": ["On 1 measured peak cross section of a transition metal's compound, BEB on Hartree–Fock's levels is off by 0.30 Å² (2.0%), but that is too few to judge. BEB on G₀W₀'s levels is off by 9.7%.", "The rates, and the cross sections away from the peak, aren't checked.", "On 23 measured first photoelectron bands of transition metals' compounds (mostly closed shells), G₀W₀ is off by a mean of 0.25 eV (2.6%) and at most 0.7 eV, which passes the limit of 5% that was set beforehand. Their deeper levels aren't checked.", "On 16 measured polarisabilities (of hydrides, halides, three metallocenes and OsO4), ωB97M-V is off by a mean of 0.31 Å³ (3.6%), which passes the limit of 6% that was set beforehand, as do its trends. It had no case like this one, so this counts as unchecked."], "doubts": ["Some of these results are doubtful; see the notes after them."], "vertical_ionisation_energy_eV": {"ωB97M-V": 10.07, "PBE0-D3(BJ)": 9.76, "r²SCAN-D4": 9.33, "B2GP-PLYP-D3(BJ)": 9.38, "CCSD(T)": 9.66}, "Hartree–Fock_orbitals_[binding_eV,kinetic_eV,electrons]": [[12.3, 35.7, 1, "moved to the ionisation energy"], [12.4, 25.7, 1], [13.0, 23.7, 3], [13.0, 28.6, 1], [13.3, 30.3, 3], [13.5, 24.3, 1], [13.9, 32.4, 1], [14.5, 25.4, 2], [15.2, 22.9, 1], [16.0, 28.9, 2], [16.4, 31.0, 2], [17.6, 54.0, 1], [19.1, 86.1, 2], [19.5, 80.3, 3], [20.2, 74.3, 3], [20.5, 78.0, 2], [21.4, 79.1, 2], [29.7, 16.0, 3], [30.1, 15.6, 1], [30.9, 16.0, 2], [43.6, 108.3, 2], [44.5, 105.8, 2], [55.7, 51.0, 2], [58.3, 51.2, 4], [89.0, 33.4, 2], [717.3, 1013.4, 4]], "BEB_cross_section_Å²": {"12 eV": 0.119, "15 eV": 1.03, "20 eV": 3.79, "30 eV": 8.31, "50 eV": 12.4, "70 eV": 13.6, "100 eV": 13.7, "200 eV": 11.3, "500 eV": 6.89, "1000 eV": 4.24}, "its_peak": {"eV": 84, "Å²": 13.8}, "BEB_rate_coefficient_for_Maxwellian_electrons_m³_per_s": {"kT = 2 eV": {"value": 1.5e-16, "with_the_methods'_highest_and_lowest_ionisation_energies": [1.5e-16, 1.8e-16]}, "kT = 3 eV": {"value": 1.6e-15, "with_the_methods'_highest_and_lowest_ionisation_energies": [1.6e-15, 1.8e-15]}, "kT = 5 eV": {"value": 1.3e-14, "with_the_methods'_highest_and_lowest_ionisation_energies": [1.3e-14, 1.4e-14]}, "kT = 10 eV": {"value": 8.1e-14, "with_the_methods'_highest_and_lowest_ionisation_energies": [8.1e-14, 8.3e-14]}}, "on_G₀W₀'s_levels": {"G₀W₀_levels_[binding_eV,kinetic_eV,electrons,make-up]": [[10.0, 47.6, 1, "58% Cl 3p, 39% Mo 4d"], [11.5, 26.3, 1, "98% Cl 3p"], [11.9, 26.1, 2, "97% Cl 3p"], [12.0, 24.1, 2, "99% Cl 3p"], [12.1, 37.0, 2, "77% Cl 3p"], [12.3, 25.1, 1, "97% Cl 3p"], [12.4, 32.6, 2, "88% Cl 3p"], [13.3, 28.0, 2, "88% Cl 3p"], [13.9, 26.2, 1, "77% Cl 3p"], [14.5, 42.0, 1, "47% Cl 3p, 32% Mo 4d"], [14.7, 32.7, 4, "71% Cl 3p"], [16.2, 87.6, 2, "97% F 2p"], [16.5, 75.8, 4, "81% F 2p"], [17.2, 70.5, 2, "74% F 2p, 22% Mo 4d"], [17.6, 77.3, 2, "73% F 2p, 22% Mo 4d"], [18.3, 79.7, 2, "76% F 2p"], [25.1, 16.0, 4, "91% Cl 3s"], [26.0, 16.1, 2, "89% Cl 3s"], [37.2, 108.7, 4, "90% F 2s"], [49.6, 50.6, 2, "98% Mo 4p", "DFT's"], [50.9, 50.6, 4, "96% Mo 4p", "DFT's"], [77.6, 33.4, 2, "98% Mo 4s", "DFT's"], [675.6, 1012.9, 4, "100% F 1s", "DFT's"]], "BEB_cross_section_Å²": {"12 eV": 0.142, "15 eV": 1.8, "20 eV": 5.44, "30 eV": 10.7, "50 eV": 15.2, "70 eV": 16.4, "100 eV": 16.2, "200 eV": 13.2, "500 eV": 7.98, "1000 eV": 4.89}, "its_peak": {"eV": 80, "Å²": 16.5}, "BEB_rate_coefficient_for_Maxwellian_electrons_m³_per_s": {"kT = 2 eV": 2.5e-16, "kT = 3 eV": 2.5e-15, "kT = 5 eV": 1.9e-14, "kT = 10 eV": 1.1e-13}, "agreement": "Its first level, at 10.04 eV, is within 1% of ωB97M-V's vertical ionisation energy. Its peak is 20% above that on Hartree–Fock's levels, and its rate at kT = 3 eV is 52% above theirs."}, "in_ωB97M-V": {"dipole_moment_D": 0.25, "mean_polarisability_Å³": 13.6}, "atoms_in_ωB97X-D3(BJ)_Å": "Mo 0.000 0.000 0.000; F 0.167 -0.986 -1.496; F -1.415 0.677 0.883; Cl 1.936 0.475 0.947; Cl -0.203 -1.926 1.209; Cl 0.077 1.893 -1.275", "notes_on_the_results": {"doubts": ["ωB97M-V is 0.41 eV from CCSD(T) for the vertical ionisation energy, so the main value is unsure.", "CCSD(T) is unsure, since its triples move it by 0.76 eV for the vertical ionisation energy."]}, "run_times": ["ωB97X-D3(BJ) relaxations of a neutral species, with its vibrations, and its single points in four functionals and with spin–orbit coupling, and its ions at that structure, its Hartree–Fock orbitals and its dipole in small fields, in PySCF (6 atoms): 1,338 s on 8 vCPUs (AMD EPYC).", "ωB97X-D3(BJ) single points of a neutral and its cation, with the neutral's Hartree–Fock orbitals and G0W0 levels, in PySCF (6 atoms): 254 s on 4 vCPUs (Intel Xeon)."]}